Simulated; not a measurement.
{"formula": "HfV2", "space_group": "Fd-3m", "property": "relaxed structure and ground state", "method": {"name": "revPBE", "program": "dft", "in_general": "The crystal is relaxed with density functional theory in a plane-wave PAW code, using revPBE, a GGA functional, with spin. DFT starts from a learned potential's guess (PET-MAD or PET-OMat) where that lies near the starting structure, and from the starting structure too where the guess goes far. A few collinear magnetic orders are tried wherever a moment survives, and the relaxation keeps the starting symmetry unless such an order lowers it. All this is at 0 K, for perfectly ordered crystals, without zero-point energy, spin–orbit coupling, a Hubbard U or long-range dispersion forces."}, "caution": "Some of these results are doubtful; see the notes after them.", "structure": {"origin_choice": 2, "cell": {"a": 7.365}, "sites": [["Hf", "8a", 0.125, 0.125, 0.125], ["V", "16d", 0.5, 0.5, 0.5]], "relaxed_in": "revPBE", "starting_structure": "a measured one from the Crystallography Open Database", "before_relaxation": {"space_group": "Fd-3m", "origin_choice": 2, "cell": {"a": 7.387}, "sites": [["Hf", "8a", 0.125, 0.125, 0.125], ["V", "16d", 0.5, 0.5, 0.5]]}}, "values": {"volume_Å3_per_atom": 16.65, "density_g_per_cm3": 9.32, "formation_energy_eV_per_atom": 0.037, "band_gap_eV": 0.0, "magnetic_order": "ferromagnetic", "net_spin_moment_μB_per_formula_unit": 0.89, "largest_atomic_spin_moment_μB": 0.25}, "measured": ["Measured at an unlisted temperature: a = 7.387 Å (Rapp and Benediktsson, Physics Letters A 74, 449, 1979; COD 1538991). The relaxed volume is 0.9% smaller."], "notes_on_the_results": {"notes": ["Relaxed HfV₂: space group Fd-3m, 6 atoms in the primitive cell, 16.65 Å³ per atom, 9.32 g/cm³", "Neighbours: Hf has 12 V at 3.05 Å and 4 Hf at 3.19 Å. V has 6 V at 2.60 Å and 6 Hf at 3.05 Å [icosahedron].", "Formation energy: 0.037 eV per atom, from hcp Hf (space group P6_3/mmc) and bcc V (space group Im-3m).", "Magnetism: undecided, since the lowest states are too close to rank with confidence. One has no moments, and the results here are for another, which is ferromagnetic, with a net moment of 0.89 μB per formula unit (μ₀M = 0.207 T). The moments within atomic spheres, whose radii are about 0.4 of each atom's shortest bond and so grow with it, are Hf 0.10, V 0.25 μB. DFT often gives a metal weak moments that the real one lacks, so these may not be real.", "This is the lowest state found from six collinear starts. On the structure relaxed from parallel spins, rougher runs with fewer k-points give the states these energies in meV per V: parallel, −0.6; no moments, 0. With the full k-points, and relaxed only where that promised a gain, the best other state lies 1.9 meV per V higher.", "Band gap (revPBE): none, so it is a metal. The density of states at the Fermi level, averaged over about 0.1 eV, is 2.49 per eV per atom. Its spin polarisation is 22%, in favour of the minority spin."]}, "run_times": {"this_calculation": ["revPBE single point, 11 runs: from 5 s (6 atoms, 432 k-points, light settings) to 3.2 min (12 atoms, 256 k-points, spin-polarised, light settings) on 4 vCPUs (Intel Xeon), summing to 9.8 min.", "revPBE relaxation (6 atoms, 7×7×7 k-mesh, 5 steps): 39 s on 4 vCPUs (Intel Xeon).", "revPBE single point with band energies (6 atoms, 1,024 k-points, bands at 96 k-points, spin-polarised): 33 s on 4 vCPUs (Intel Xeon).", "Together these used 44 vCPU-minutes."]}}